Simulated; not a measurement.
{"formula": "Y2O3", "space_group": "Pbca", "property": "orbital make-up of the electronic states", "method": {"name": "r²SCAN, with Löwdin's projections of the states", "program": "our DFT code", "known_error": "In our tests on 61 crystals, our DFT code and VASP agreed within 0.05 eV on a centre and 1 point on a share nine times in ten, but another choice of orbitals often changes a share by 10 to 60% of itself, and typically moves a centre by 0.1 eV, or by 0.3 for an early metal's d and 0.7 for a metal's p."}, "notes": ["Our DFT code projects the states on free atoms' orbitals, made orthogonal by Löwdin's method, and our own script averages over energy, so counts and shares are approximate.", "A shell's centre is the mean energy of the middle 80% of its filled states, over all its element's atoms, and its marks are the means around their 10% and 90% points. Its count includes its share of the bonds, so a formally empty shell has one too.", "What a shell has below the lowest energy that is counted, as in the 2s bands of N, O and F, is left out, so its count can be short.", "Energies are from the valence-band top, and states are counted down to −12 eV. A shell may have gaps between its marks, so its centre is a mean and needn't be a level. Weight in a distant band can pull a mark far out, and the centre too.", "The shares of the highest filled and the lowest empty state are means over any states that are degenerate with them. Those within 0.3 eV can differ, since a flatter band nearby can outweigh that state.", "The rest of the states lies in shells that aren't named, such as most elements' outer s, or in no orbital, as between the atoms. At the lowest empty state it is so large that the named shells are a poor description. Most metals' empty p shells aren't projected on, so their neighbours' counts and shares take in part of that weight.", "The d shell of Y is wide enough to take in part of the neighbours' states, so its weight in the filled states can be too high.", "The remaining notes are on the crystal's structure and ground state.", "The gap in r²SCAN is typically 20 to 30% too narrow, by our tests."], "caution": "The crystal's structure or ground state is in some doubt; see the notes after the results.", "structure": {"cell": {"a": 5.775, "b": 5.945, "c": 16.665}, "sites": [["Y", "8c", 0.0022, 0.2079, 0.0705], ["Y", "8c", 0.0049, 0.2391, 0.8176], ["O", "8c", 0.1421, 0.6578, 0.5528], ["O", "8c", 0.1448, 0.1248, 0.2005], ["O", "8c", 0.2075, 0.5184, 0.875]], "relaxed_in": "r²SCAN", "starting_structure": "a calculated one from the Materials Project"}, "values": {"filled_shells": {"Y 4d": {"electrons_per_atom": 1.2, "centre_eV": -1.92, "lower_mark_eV": -2.7, "upper_mark_eV": -0.8}, "O 2p": {"electrons_per_atom": 4.9, "centre_eV": -1.3, "lower_mark_eV": -2.5, "upper_mark_eV": -0.2}}, "shares_within_0.3_eV_of_the_valence_band_top_percent": {"O 2p": 94, "Y 4d": 3, "the rest": 3}, "shares_within_0.3_eV_of_the_conduction_band_bottom_percent": {"Y 4d": 85, "O 2p": 7, "the rest": 8}, "shares_of_the_highest_filled_state_percent": {"O 2p": 96, "Y 4d": 1, "the rest": 3}, "shares_of_the_lowest_empty_state_percent": {"Y 4d": 24, "O 2p": 1, "the rest": 75}}, "ground_state": {"method": "r²SCAN", "program": "our DFT code", "energy_above_hull_meV_per_atom": 58, "magnetic_order": "none"}, "notes_on_the_results": {"notes": ["The remaining notes are on the crystal's structure and ground state.", "The crystal lies 58 meV per atom above another structure of this formula, a measured one (COD 1513300) in space group Ia-3."]}, "run_times": {"this_property": ["Our DFT code, r²SCAN single point with density of states (40 atoms, 75 k-points, 400-point k-mesh for the density of states): 1.9 min on 16 vCPUs (Intel Xeon)."]}}